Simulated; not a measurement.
{"formula": "Sc3Fe2Si4", "space_group": "C2/m", "property": "Bader charges", "method": {"name": "r²SCAN, with Bader's analysis of the density", "program": "our DFT code", "known_error": "In our tests on over 100 crystals, our DFT code's and VASP's mean charges of an element differed by 0.01 e in the median, and by about 0.3 e at most, in perchlorates, where our DFT code's match a calculation with all the electrons."}, "notes": ["Sites are numbered by element in the order of the structure's list, and are given only where an element's atoms differ by 0.05 e or more.", "A Bader charge is not an oxidation state: in a salt it's usually smaller, and in an alloy it also counts how the atoms share the space.", "Our own script averages the atoms' charges, and gives any maximum of the density on a bond between two like atoms of a non-metal or metalloid to those atoms.", "Electrons between the atoms, as in an electride, count as an atom's unless the density has a maximum there.", "The remaining notes are on the crystal's structure and ground state.", "r²SCAN puts the magnetic metals Cr, Fe and Co too low in energy beside many of their compounds, so one that has been made can seem unstable, most of all where that element is among its competing phases.", "r²SCAN can give a metal moments that are too large, or that the real one lacks, and can choose the wrong order."], "caution": "The crystal's structure or ground state is in some doubt; see the notes after the results.", "values": {"mean_charges_e": {"Sc": 1.55, "Fe": -0.56, "Si": -0.88}, "charges_of_unlike_sites_e": {"Si1": -0.76, "Si2": -1.01}, "mean_basin_volumes_Å3": {"Sc": 10.9, "Fe": 14.8, "Si": 19.8}}, "structure": {"cell": {"a": 9.889, "b": 3.973, "c": 7.594, "beta": 108.58}, "sites": [["Sc", "2a", 0, 0, 0], ["Sc", "4i", 0.3733, 0, 0.3092], ["Fe", "4i", 0.3201, 0, 0.6471], ["Si", "4i", 0.0948, 0, 0.4118], ["Si", "4i", 0.2816, 0, 0.9258]], "relaxed_in": "r²SCAN", "starting_structure": "a calculated one from the Alexandria database"}, "ground_state": {"method": "r²SCAN", "program": "our DFT code", "energy_above_hull_meV_per_atom": 50, "magnetic_order": "antiferromagnetic"}, "notes_on_the_results": {"notes": ["The remaining notes are on the crystal's structure and ground state.", "In its magnetic order, a distortion shifts atoms by up to 0.02 Å, which is averaged out in the structure that is given."]}, "run_times": {"this_property": ["Our DFT code, r²SCAN single point with Bader charges (18 atoms, 400 k-points, spin-polarised): 88 s on 16 vCPUs (AMD EPYC)."]}}